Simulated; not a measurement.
{"formula": "Pd3BiSb", "space_group": "C2/m", "property": "orbital make-up of the electronic states", "method": {"name": "r²SCAN, with Löwdin's projections of the states", "program": "our DFT code", "known_error": "In our tests on 61 crystals, our DFT code and VASP agreed within 0.05 eV on a centre and 1 point on a share nine times in ten, but another choice of orbitals often changes a share by 10 to 60% of itself, and typically moves a centre by 0.1 eV, or by 0.3 for an early metal's d and 0.7 for a metal's p."}, "notes": ["Our DFT code projects the states on free atoms' orbitals, made orthogonal by Löwdin's method, and our own script averages over energy, so counts and shares are approximate.", "A shell's centre is the mean energy of the middle 80% of its filled states, over all its element's atoms, and its marks are the means around their 10% and 90% points. Its count includes its share of the bonds, so a formally empty shell has one too.", "Energies are from the Fermi level, and states are counted down to −12 eV, or −17 for Bi 6s, Bi 6p, Sb 5s and Sb 5p. A shell may have gaps between its marks, so its centre is a mean and needn't be a level. Weight in a distant band can pull a mark far out, and the centre too.", "Densities of states are of both spins, and are converged to about 5%, except beside narrow peaks and in dips. Those at the Fermi level are averaged over about 0.1 eV, so beside a steep edge they take in its tail.", "The rest of the states lies in shells that aren't named, such as most elements' outer s, or in no orbital, as between the atoms. Most metals' empty p shells aren't projected on, so their neighbours' counts and shares take in part of that weight.", "These states are calculated without spin–orbit coupling, which would split Bi 6p and Sb 5p."], "structure": {"cell": {"a": 10.348, "b": 6.011, "c": 6.565, "beta": 106.45}, "sites": [["Pd", "4i", 0.0553, 0, 0.3152], ["Pd", "8j", 0.1872, 0.2556, 0.6756], ["Bi", "4i", 0.4396, 0, 0.7163], ["Sb", "4i", 0.17, 0, -0.0001]], "relaxed_in": "r²SCAN", "starting_structure": "a calculated one from the Alexandria database"}, "values": {"filled_shells": {"Pd 4d": {"electrons_per_atom": 9.4, "centre_eV": -3.07, "lower_mark_eV": -4.8, "upper_mark_eV": -1.4}, "Bi 6s": {"electrons_per_atom": 1.8, "centre_eV": -10.91, "lower_mark_eV": -12.3, "upper_mark_eV": -3.9}, "Bi 6p": {"electrons_per_atom": 3.1, "centre_eV": -3.38, "lower_mark_eV": -5.8, "upper_mark_eV": -0.5}, "Sb 5s": {"electrons_per_atom": 1.6, "centre_eV": -10.02, "lower_mark_eV": -11.5, "upper_mark_eV": -3.1}, "Sb 5p": {"electrons_per_atom": 3.2, "centre_eV": -4.14, "lower_mark_eV": -6.2, "upper_mark_eV": -0.7}}, "states_at_the_fermi_level_per_eV_per_atom": 0.4, "mean_states_per_eV_per_atom_in_ranges_from_the_fermi_level": {"−1.5 to 0 eV": 0.62, "−0.3 to 0 eV": 0.44, "0 to 0.3 eV": 0.43, "0 to 1.5 eV": 0.41}, "shares_at_the_fermi_level_percent": {"Pd 4d": 41, "Bi 6p": 25, "Sb 5p": 17, "Sb 5s": 4, "Bi 6s": 2, "the rest": 11}, "states_at_the_fermi_level_per_eV_per_atom_of_its_element": {"Pd 4d": 0.27, "Bi 6s": 0.036, "Bi 6p": 0.5, "Sb 5s": 0.082, "Sb 5p": 0.33}}, "ground_state": {"method": "r²SCAN", "program": "our DFT code", "energy_above_hull_meV_per_atom": 83, "magnetic_order": "none"}, "notes_on_the_results": {"notes": ["Within 1.5 eV of the Fermi level the density of states, per eV and atom and averaged over about 0.1 eV, is highest (0.91) at −0.90 eV. Within 1.5 eV of the Fermi level it is lowest (0.35) at the upper end of that range."]}, "run_times": {"this_property": ["Our DFT code, r²SCAN single point with density of states (10 atoms, 294 k-points, 1,859-point k-mesh for the density of states): 33 s on 16 vCPUs (AMD EPYC)."]}}